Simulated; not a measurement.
{"material": "amorphous SiO₂/largely crystalline HfO₂ with an oxide layer of B, at 10.9×10¹⁴ cations/cm²", "family": "thinner and thicker dipole layers between amorphous silica and largely crystalline hafnia", "design": {"dopant": "B", "codopant": null, "share": 50, "cations": 12}, "added_cations_1e14_per_cm2": {"B": 10.88}, "method": "Learned potentials made this structure. NEP89 quenched the two films, and PET-MAD relaxed them, and then, with every mass set to 25 u, melted the middle of the stack at 5000 K, held it at 3200 K for 4.5 ps, cooled it to 1400 K in 9 ps and then to 100 K, and relaxed it. r²SCAN at 500 eV (PAW, Γ point, dipole correction) then relaxed it for up to 12 steps, towards 0.12 eV/Å. Atoms tagged 0 stayed where the potentials put them, and those tagged 2 moved as one body. The undoped stacks' and crystalline oxides' values were calculated beforehand in the DFT code, with the same PAW files. A threshold shift is the vacuum step of a blank, which is the same stack with a layer of HfO₂, less this stack's. The blank's layer has as many cations as this one. What HSE06 adds to the blank is taken from a blank with eight. No cell was tested for whether bonds still join the silica to the hafnia.", "check_against_measurements": "At this dose the method failed its check. With La, Al and Y, mean shifts from the blank were 0.37 V off, where predicting no shift gives 0.29, though the three came out in the measured order. From the stack with no layer, which wasn't the check's zero, they were 0.20 V off. The measured values were interpolated or scaled from other doses, and the other elements and quantities are unchecked at this one. No measured shift was compared for B.", "limits": "There is no silicon channel, gate metal or fixed charge, and the layer was put at the interface by hand. The potentials have no explicit long-range electrostatics. PET-MAD's energies favour large dipoles more than r²SCAN's do, so it probably exaggerates differences between layers. The slab's free faces can set its gap. The melt's height is fixed by an assumed volume for each oxide, which the added thickness mostly repeats.", "note": "This is one small glass. Its step scatters from glass to glass by 0.6 to 1.2 V, depending on the layer, so only the mean of many is a prediction. A state's shares are as the DFT code divides it among the atoms, and another division would give other shares.", "zero_of_the_shifts": "The blank only adds HfO₂ to HfO₂, which should shift nothing, yet its vacuum step lies 0.41 ± 0.05 V from that of the stack with no layer, for an unknown cause. So the zero of these shifts is unsure by about that much, and those from the blank were mostly more negative than the measured ones. This layer's mean shift is negative from the blank and positive from the stack with no layer, so the calculation doesn't show which way it moves a threshold.", "threshold_shift_of_all_cells_V": {"mean": -0.184, "standard_error": 0.105, "cells": 127, "mean_from_the_stack_with_no_layer": 0.22}, "r2SCAN": {"vacuum_step_hafnia_less_silica_eV": -1.256, "slab_gap_eV": 4.466, "highest_filled_state_shares": {"Si": 0.01, "O": 0.95, "Hf": 0.02, "B": 0.02}, "lowest_empty_state_shares": {"Si": 0.0, "O": 0.39, "Hf": 0.61, "B": 0.0}, "threshold_shift_V": -0.465, "largest_force_left_eV_per_angstrom": 0.119, "dopants": {"B": {"effective_coordination_number": 3.06, "oxygen_bond_angstrom": 1.377, "share_of_its_oxygens_on_Si": 0.31, "share_of_its_oxygens_on_Hf": 0.59}}, "Si_O_Si_bridges": 42, "oxygens_on_one_Si": 12, "O_O_bonds": 0}, "structure_from_the_learned_potentials": {"cell_angstrom": [10.5, 10.5, 30.0], "elements": "Si O O Si Si O O O O Si O O O Si O Si O Si O O O O Si O Si Si Si Si O O Si O O O Si Si Si Si O O O O Si O O O Si O O O O O O O O Si O O O O O O O O O Si O Si O Si O Si O O O Hf O O Hf O Hf Hf Hf O O Hf Hf O Hf O O O Hf O Hf O O O O O Hf Hf O O Hf O Hf O O O O O O Hf Hf O O Hf O O O O O Hf O Hf O O O Hf O Hf O O O Hf Hf O O Hf O O O O O B O O O O O B O O O O B O B O O B B B B B O B B O B O O O", "tags": "011110101110101011011100011100110011010010000101001111111101111000100001212211212121211222211211112122212211112111122122121122222212211212112121111111111111111111111111111111", "positions_angstrom": [[6.169, 8.598, 8.63], [0.221, 10.284, 11.904], [9.99, 3.074, 10.021], [9.449, 9.967, 10.973], [8.242, 3.683, 13.377], [3.147, 6.063, 6.871], [2.067, 6.42, 14.18], [7.966, 6.501, 6.127], [5.238, 7.936, 9.763], [7.348, 8.19, 12.121], [8.644, 2.224, 14.066], [3.481, 0.656, 8.29], [6.814, 3.592, 12.6], [1.668, 5.991, 7.561], [8.087, 4.672, 14.609], [1.436, 3.488, 6.262], [4.52, 10.194, 13.495], [1.088, 9.772, 13.173], [7.749, 8.847, 8.821], [0.896, 7.069, 11.884], [5.029, 1.228, 10.303], [3.345, 6.712, 11.166], [9.06, 3.06, 6.607], [9.16, 4.525, 7.252], [2.323, 1.757, 8.478], [0.111, 3.747, 11.371], [5.466, 4.418, 12.304], [1.817, 6.345, 10.703], [2.502, 4.258, 5.249], [5.231, 5.897, 5.471], [8.732, 7.785, 9.578], [9.324, 4.178, 12.255], [0.892, 1.212, 9.0], [1.892, 6.64, 9.041], [4.933, 7.044, 11.066], [2.045, 1.878, 13.086], [6.396, 6.218, 6.615], [8.651, 9.853, 16.726], [6.425, 4.864, 7.552], [9.197, 1.808, 7.641], [2.331, 10.288, 17.784], [5.918, 7.503, 7.47], [6.14, 3.351, 6.975], [2.119, 2.193, 6.926], [5.834, 2.175, 8.044], [2.956, 2.759, 9.601], [3.899, 4.96, 5.898], [8.772, 0.775, 15.988], [10.445, 3.09, 5.667], [4.702, 3.563, 6.226], [0.296, 8.594, 13.934], [2.879, 1.296, 11.826], [1.186, 4.85, 10.839], [0.953, 2.862, 12.454], [5.663, 5.597, 11.212], [3.832, 2.175, 10.863], [4.379, 3.415, 11.691], [9.028, 0.69, 10.02], [7.493, 2.953, 6.092], [5.726, 7.976, 12.163], [7.989, 7.205, 10.942], [9.954, 8.702, 10.076], [2.566, 9.106, 12.986], [9.209, 6.753, 8.459], [0.376, 6.528, 6.64], [5.028, 0.92, 8.709], [8.05, 9.614, 11.73], [9.854, 1.72, 9.123], [5.696, 10.062, 8.209], [9.309, 6.097, 7.01], [1.32, 4.409, 7.622], [0.676, 7.046, 13.527], [7.399, 10.267, 22.934], [7.822, 1.866, 18.468], [2.145, 2.531, 24.699], [5.649, 3.903, 23.224], [6.916, 4.59, 19.567], [9.926, 0.716, 19.061], [3.901, 6.486, 24.327], [2.082, 8.934, 20.904], [2.148, 3.901, 23.226], [3.771, 2.401, 20.559], [9.148, 9.153, 23.226], [2.2, 6.348, 20.733], [5.651, 5.341, 24.75], [7.317, 2.495, 20.539], [0.392, 7.458, 20.726], [7.397, 7.741, 22.742], [0.401, 6.488, 24.327], [0.396, 7.74, 22.742], [9.148, 7.782, 24.7], [5.531, 1.615, 19.808], [3.873, 9.344, 17.126], [5.65, 0.091, 24.749], [9.51, 5.224, 15.925], [3.853, 2.413, 16.323], [9.659, 6.035, 20.434], [2.236, 5.064, 18.786], [2.146, 7.781, 24.702], [3.973, 3.136, 18.658], [2.148, 9.152, 23.228], [7.4, 6.488, 24.326], [3.893, 7.74, 22.743], [6.73, 10.211, 14.289], [0.399, 1.238, 24.324], [0.398, 10.265, 22.936], [1.287, 10.358, 19.389], [5.528, 8.92, 21.078], [0.473, 8.35, 18.865], [2.405, 1.077, 20.42], [0.395, 2.489, 22.74], [7.683, 5.49, 16.96], [5.263, 1.575, 14.656], [8.452, 5.847, 18.881], [7.435, 8.948, 20.412], [9.148, 0.091, 24.75], [3.892, 2.489, 22.741], [5.501, 2.043, 17.757], [0.4, 5.017, 22.937], [2.149, 0.09, 24.75], [1.215, 2.45, 17.983], [5.646, 2.532, 24.695], [2.449, 3.98, 20.937], [3.933, 7.666, 20.534], [2.151, 5.34, 24.751], [3.899, 1.238, 24.325], [9.146, 2.532, 24.696], [3.899, 5.016, 22.936], [5.646, 7.782, 24.698], [9.149, 3.903, 23.224], [7.886, 0.494, 20.377], [7.399, 1.239, 24.323], [3.898, 10.265, 22.936], [9.126, 3.187, 20.307], [5.545, 3.776, 21.143], [5.648, 9.153, 23.226], [2.482, 3.735, 17.338], [7.394, 2.492, 22.739], [5.06, 6.0, 20.373], [9.789, 2.754, 18.353], [9.15, 5.341, 24.75], [9.311, 8.823, 21.119], [7.4, 5.018, 22.934], [8.04, 9.942, 18.276], [7.696, 8.051, 13.705], [4.049, 2.156, 15.003], [3.552, 8.87, 15.206], [4.784, 5.041, 13.65], [9.891, 4.654, 18.01], [7.718, 8.832, 15.904], [5.282, 0.162, 17.221], [2.171, 5.514, 15.171], [6.325, 3.547, 16.781], [5.706, 5.623, 15.764], [9.44, 3.006, 16.203], [3.443, 5.156, 15.634], [10.29, 8.143, 17.661], [3.988, 8.104, 18.637], [4.679, 5.277, 14.974], [10.156, 9.269, 16.88], [1.357, 0.681, 13.952], [2.287, 5.09, 20.128], [5.526, 0.312, 14.161], [5.81, 4.908, 20.32], [7.353, 9.017, 14.601], [8.445, 0.593, 19.048], [1.219, 4.863, 15.919], [6.589, 4.836, 16.46], [3.551, 9.341, 13.924], [7.419, 7.48, 19.21], [8.942, 2.012, 15.392], [3.073, 2.576, 14.134], [9.704, 6.979, 17.351], [10.062, 6.194, 14.264]]}, "structure_after_r2SCAN": {"cell_angstrom": [10.5, 10.5, 30.0], "elements": "Si O O Si Si O O O O Si O O O Si O Si O Si O O O O Si O Si Si Si Si O O Si O O O Si Si Si Si O O O O Si O O O Si O O O O O O O O Si O O O O O O O O O Si O Si O Si O Si O O O Hf O O Hf O Hf Hf Hf O O Hf Hf O Hf O O O Hf O Hf O O O O O Hf Hf O O Hf O Hf O O O O O O Hf Hf O O Hf O O O O O Hf O Hf O O O Hf O Hf O O O Hf Hf O O Hf O O O O O B O O O O O B O O O O B O B O O B B B B B O B B O B O O O", "tags": "011110101110101011011100011100110011010010000101001111111101111000100001212211212121211222211211112122212211112111122122121122222212211212112121111111111111111111111111111111", "positions_angstrom": [[6.169, 8.598, 8.63], [0.231, 10.383, 11.869], [10.051, 3.098, 9.983], [9.46, 10.009, 10.959], [8.33, 3.847, 13.235], [3.147, 6.063, 6.871], [2.265, 6.653, 14.002], [7.966, 6.501, 6.127], [5.247, 7.997, 9.786], [7.402, 8.207, 12.132], [8.8, 2.416, 13.905], [3.481, 0.656, 8.29], [6.898, 3.645, 12.497], [1.668, 5.991, 7.561], [8.21, 4.852, 14.462], [1.436, 3.488, 6.262], [4.695, 10.369, 13.157], [1.174, 9.923, 13.103], [7.749, 8.847, 8.821], [0.999, 7.231, 11.74], [5.017, 1.244, 10.299], [3.426, 6.685, 11.15], [9.06, 3.06, 6.607], [9.16, 4.525, 7.252], [2.323, 1.757, 8.478], [0.149, 3.828, 11.31], [5.557, 4.461, 12.19], [1.899, 6.38, 10.666], [2.502, 4.258, 5.249], [5.231, 5.897, 5.471], [8.756, 7.807, 9.57], [9.346, 4.374, 12.085], [0.892, 1.212, 9.0], [1.892, 6.64, 9.041], [4.999, 7.043, 11.045], [2.048, 2.03, 13.07], [6.396, 6.218, 6.615], [8.832, 10.146, 16.593], [6.425, 4.864, 7.552], [9.197, 1.808, 7.641], [2.664, 10.677, 17.535], [5.918, 7.503, 7.47], [6.14, 3.351, 6.975], [2.119, 2.193, 6.926], [5.834, 2.175, 8.044], [2.98, 2.799, 9.551], [3.899, 4.96, 5.898], [8.881, 1.047, 15.83], [10.445, 3.09, 5.667], [4.702, 3.563, 6.226], [0.435, 8.711, 13.858], [2.833, 1.436, 11.789], [1.273, 4.897, 10.844], [0.908, 2.986, 12.487], [5.75, 5.605, 11.067], [3.846, 2.235, 10.827], [4.435, 3.466, 11.637], [9.002, 0.73, 10.026], [7.493, 2.953, 6.092], [5.791, 7.915, 12.188], [8.055, 7.229, 10.96], [9.963, 8.761, 10.042], [2.663, 9.315, 12.839], [9.209, 6.753, 8.459], [0.376, 6.528, 6.64], [5.028, 0.92, 8.709], [8.066, 9.641, 11.715], [9.854, 1.72, 9.123], [5.696, 10.062, 8.209], [9.309, 6.097, 7.01], [1.32, 4.409, 7.622], [0.842, 7.205, 13.369], [7.782, 10.748, 22.696], [8.159, 2.235, 18.273], [2.529, 3.012, 24.462], [6.033, 4.384, 22.987], [7.27, 5.002, 19.319], [10.239, 1.067, 18.862], [4.284, 6.968, 24.09], [2.447, 9.385, 20.644], [2.532, 4.382, 22.989], [4.133, 2.837, 20.353], [9.532, 9.634, 22.989], [2.578, 6.788, 20.492], [6.035, 5.822, 24.513], [7.67, 2.929, 20.329], [0.764, 7.894, 20.487], [7.781, 8.222, 22.505], [0.784, 6.969, 24.09], [0.78, 8.221, 22.505], [9.532, 8.264, 24.463], [5.877, 2.036, 19.615], [4.194, 9.714, 16.9], [6.034, 0.572, 24.512], [9.729, 5.408, 15.704], [4.168, 2.765, 16.142], [10.066, 6.447, 20.166], [2.523, 5.446, 18.571], [2.529, 8.262, 24.465], [4.312, 3.55, 18.447], [2.532, 9.633, 22.991], [7.784, 6.969, 24.089], [4.277, 8.221, 22.506], [6.812, 10.357, 14.193], [0.782, 1.72, 24.087], [0.782, 10.747, 22.699], [1.644, 10.796, 19.15], [5.894, 9.364, 20.84], [0.828, 8.771, 18.616], [2.788, 1.502, 20.176], [0.778, 2.971, 22.503], [7.964, 5.881, 16.724], [5.348, 1.741, 14.407], [8.817, 6.26, 18.639], [7.81, 9.353, 20.196], [9.532, 0.572, 24.513], [4.276, 2.971, 22.504], [5.832, 2.421, 17.561], [0.784, 5.498, 22.7], [2.533, 0.571, 24.513], [1.553, 2.764, 17.832], [6.03, 3.014, 24.458], [2.809, 4.423, 20.728], [4.307, 8.113, 20.302], [2.535, 5.821, 24.514], [4.283, 1.72, 24.088], [9.53, 3.014, 24.459], [4.283, 5.497, 22.699], [6.03, 8.263, 24.461], [9.533, 4.385, 22.987], [8.232, 0.928, 20.219], [7.783, 1.72, 24.086], [4.282, 10.747, 22.699], [9.483, 3.595, 20.1], [5.91, 4.232, 20.915], [6.032, 9.635, 22.988], [2.784, 4.079, 17.168], [7.778, 2.973, 22.502], [5.435, 6.444, 20.126], [10.124, 3.088, 18.168], [9.534, 5.822, 24.513], [9.697, 9.257, 20.884], [7.783, 5.5, 22.697], [8.309, 10.303, 18.166], [7.757, 8.157, 13.723], [4.199, 2.379, 14.837], [3.791, 9.204, 15.002], [4.939, 5.136, 13.536], [10.157, 4.964, 17.753], [7.86, 9.097, 15.86], [5.586, 0.54, 17.046], [2.388, 5.765, 15.003], [6.665, 3.882, 16.548], [5.94, 5.931, 15.56], [9.739, 3.226, 15.98], [3.668, 5.48, 15.503], [10.597, 8.516, 17.449], [4.337, 8.478, 18.393], [4.9, 5.52, 14.826], [10.36, 9.621, 16.663], [1.399, 0.807, 13.926], [2.632, 5.52, 19.909], [5.645, 0.484, 13.914], [6.169, 5.342, 20.069], [7.451, 9.192, 14.557], [8.761, 0.984, 18.885], [1.446, 5.094, 15.725], [6.896, 5.177, 16.208], [3.718, 9.583, 13.69], [7.776, 7.866, 19.024], [9.144, 2.244, 15.219], [3.104, 2.731, 14.082], [10.064, 7.319, 17.165], [10.238, 6.287, 14.014]]}, "run_times": ["melt and quench of 2 cells with the learned potential PET-MAD, 64 runs (174 atoms): 2,327 to 4,877 s each on 4 vCPUs (AMD EPYC, Intel Xeon).", "r²SCAN relaxation, 128 runs (174 atoms): 106 to 581 s each on 16 vCPUs (AMD EPYC, Intel Xeon).", "HSE06 single point, 4 runs (174 atoms): 406 to 969 s each on 16 vCPUs (AMD EPYC, Intel Xeon)."]}